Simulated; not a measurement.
{"formula": "Ca3BiN", "space_group": "Pm-3m", "property": "Seebeck coefficient against doping and temperature", "of": {"carriers": "holes"}, "method": {"name": "Boltzmann equation at a constant relaxation time, on HSE06's bands with spin–orbit coupling, as our own script fitted them to its levels and r²SCAN's", "program": "The DFT code and BoltzTraP2 26.3.1", "known_error": "In our tests on 16 doped crystals with gaps under 1 eV in r²SCAN, it missed 66 measured coefficients by 20 μV/K in the median, and nine in ten by under 70."}, "notes": ["BoltzTraP2 interpolated the bands from 67 k-points that symmetry leaves distinct, and misses further points near the edges by about 1 meV.", "The undoped values hang on the gap, and the coefficient above all on the assumption that electrons and holes have the same relaxation time. At 300 and 600 K they hold only for a perfect crystal, since a real one's defects can outnumber so few carriers. At 300 K the coefficient can be tens of μV/K off, since the sums count no state over 18 kT from the Fermi level.", "Each mass is that of one parabolic band with as many holes and the same conductivity or Seebeck coefficient. Those are of the holes alone, and count the undoped crystal's own among them.", "While one sign of carrier conducts, the coefficient depends on how the relaxation time changes with energy, and not on its length. The second set of values has scattering in proportion to the density of states, which in doped crystals missed measurements by more, nearly always falling short, and sometimes had the wrong sign.", "The highest power factor is sought among the dopings of 10¹⁷ to 10²¹ per cm³ that give the coefficient the carriers' own sign, and leave the Fermi level within 0.5 eV of the gap.", "Doping only moves the Fermi level in the static crystal's bands, which is crude at 10²¹ per cm³. Phonon drag and polarons are left out, and whether the crystal can be so doped or so heated isn't calculated.", "The remaining notes are on the crystal's structure and ground state.", "The ground state's two gaps alone don't show whether spin–orbit coupling has inverted the bands.", "Without spin–orbit coupling, the gap in r²SCAN of a compound of Pb, Bi or Po can be far wider than the real one, as it is in PbTe and Bi₂Te₃.", "With spin–orbit coupling a gap in r²SCAN is usually too narrow, unless the bands are inverted, so it needn't be nearer the real one than the gap without."], "caution": "Some of these results are doubtful; see the notes after them.", "structure": {"cell": {"a": 4.885}, "sites": [["Ca", "3c", 0, 0.5, 0.5], ["Bi", "1a", 0, 0, 0], ["N", "1b", 0.5, 0.5, 0.5]], "relaxed_in": "r²SCAN", "starting_structure": "a measured one from the Crystallography Open Database"}, "values": {"net_doping_per_cm3": [1e+18, 1e+19, 1e+20, 1e+21], "seebeck_coefficient_microvolt_per_K": {"300 K": [311, 136, 41, null], "600 K": [406, 219, 81, null], "900 K": [328, 274, 118, null]}, "seebeck_coefficient_with_scattering_by_density_of_states_microvolt_per_K": {"300 K": [255, 88, 10, null], "600 K": [343, 157, 28, null], "900 K": [338, 205, 51, null]}, "conductivity_over_relaxation_time_1e18_per_ohm_m_s": {"300 K": [0.18, 1.6, 11, null], "600 K": [0.15, 1.5, 11, null], "900 K": [0.18, 1.3, 10, null]}, "undoped_seebeck_coefficient_microvolt_per_K": {"300 K": 325, "600 K": 166, "900 K": 104}, "undoped_seebeck_coefficient_with_scattering_by_density_of_states_microvolt_per_K": {"300 K": 741, "600 K": 404, "900 K": 277}, "undoped_conductivity_over_relaxation_time_1e18_per_ohm_m_s": {"300 K": 7.1e-06, "600 K": 0.0088, "900 K": 0.12}, "undoped_carriers_of_each_sign_per_cm3": {"300 K": 26000000000000.0, "600 K": 3.7e+16, "900 K": 5.8e+17}, "fermi_level_below_the_valence_band_top_eV": {"300 K": [-0.03, 0.06, 0.25, null], "600 K": [-0.12, 0.02, 0.24, null], "900 K": [-0.21, -0.04, 0.21, null]}, "conductivity_mass_in_electron_masses": {"300 K": [0.16, 0.17, 0.25, null], "600 K": [0.19, 0.19, 0.26, null], "900 K": [0.22, 0.22, 0.28, null]}, "seebeck_mass_in_electron_masses": {"300 K": [0.24, 0.25, 0.29, null], "600 K": [0.26, 0.26, 0.3, null], "900 K": [0.28, 0.28, 0.32, null]}, "highest_power_factor_over_relaxation_time_1e10_W_per_m_K2_s": {"300 K": 3.0, "600 K": 8.1, "900 K": 14}, "doping_at_that_power_factor_per_cm3": {"300 K": 1e+19, "600 K": 3e+19, "900 K": 7e+19}, "seebeck_coefficient_at_that_power_factor_microvolt_per_K": {"300 K": 138, "600 K": 139, "900 K": 139}, "gap_of_these_bands_eV": 0.63}, "ground_state": {"method": "r²SCAN", "program": "dft", "energy_above_hull_meV_per_atom": 0, "magnetic_order": "none"}, "notes_on_the_results": {"notes": ["The bands are r²SCAN's, corrected by a fit to HSE06's own levels at 53 k-points. Near the edges the fit misses a point that is left out of it by about 4 meV, on average.", "The bands have a gap of 0.63 eV, against a gap of 0.39 eV in r²SCAN with spin–orbit coupling.", "Within 0.3 eV of their top, the valence bands have maxima at Γ (one valley, shared by 2 bands).", "The undoped crystal's own electrons and holes change the coefficient by 10 μV/K or more up to 10¹⁸ per cm³ at 900 K, and the second set's often at heavier doping and lower temperature too. Those values hang on the gap, and on giving electrons and holes the same relaxation time.", "A null Seebeck coefficient at one doping is where the Fermi level would lie over 0.5 eV beyond the gap, which wasn't calculated."]}, "run_times": {"this_property": ["r²SCAN+SOC single point with band energies, 5 runs (5 atoms, 256 k-points): from 8 s (bands at 17 k-points) to 18 s (bands at 28 k-points) on 4 vCPUs (AMD EPYC), summing to 59 s.", "Gaussian-process model of a hybrid's correction to the bands, 3 runs: 1 to 2 s each on 4 vCPUs (AMD EPYC), summing to 4 s.", "HSE06+SOC single point with band energies, 2 runs (5 atoms, 54 k-points, light settings): 43 s (bands at 17 k-points) and 59 s (bands at 28 k-points) on 16 vCPUs (AMD EPYC).", "BoltzTraP2, band interpolation and Boltzmann transport (5 atoms, 6 bands, 67 irreducible k-points): 9 s on 4 vCPUs (AMD EPYC).", "BoltzTraP2, band interpolation and search for valleys (5 atoms, 6 bands, 67 irreducible k-points): 9 s on 4 vCPUs (AMD EPYC).", "Together these used 33 vCPU-minutes."]}}